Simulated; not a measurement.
{"formula": "HfFe2", "space_group": "P6_3/mmc", "property": "relaxed structure and formation energy", "method": {"name": "r²SCAN", "program": "dft", "known_error": "On magnetic metals in our tests, it missed measured formation enthalpies by 0.08 eV per atom and volumes by 2% on average. Its competing phases and elements may have used one too. Put on one zero, their energies agreed within 0.13 meV per atom in nine of ten, but about one magnetic run in fifty ended in another state."}, "notes": ["A learned potential took the relaxation's first steps, and DFT finished it. No distortion of lower symmetry was looked for, except any that an order of spins or orbitals brings, so the crystal may be unstable against one.", "The values with spin–orbit coupling rest on a further run, with no atom moved and the spins started along c. All the others leave it out.", "The hull is built from a list of measured and predicted phases of these elements, in the same method. Most of those were relaxed by a learned potential and then loosely by DFT, which in a few left the potential's cell as it was.", "In our tests the cohesive energies of 22 transition metals missed by 0.4 eV per atom on average, and a compound carries its elements' errors in proportion.", "The states at the Fermi level are averaged over about 0.1 eV.", "A label such as Fe1 counts that element's sites, in the structure's order.", "The relaxed crystal is itself among the listed phases, one from the Materials Project.", "r²SCAN puts the magnetic metals Cr, Fe and Co too low in energy beside many of their compounds, so one that has been made can seem unstable, most of all where that element is among its competing phases. In our tests, the formation energies of CoSb, Co₂P, Zr₂Co, HfCo₂, FeGe, FeSi and Cr₃Si lay about 0.1 to 0.2 eV per atom above measured ones, but those of Pt's alloys with Cr or Fe (CrPt₃, FePt, FePt₃ and Fe₃Pt) lay about as far below.", "r²SCAN can give a metal moments that are too large, or that the real one lacks, and can choose the wrong order."], "structure": {"cell": {"a": 4.983, "c": 8.105}, "sites": [["Hf", "4f", "1/3", "2/3", 0.0614], ["Fe", "2a", 0, 0, 0], ["Fe", "6h", 0.8323, 0.6646, 0.25]], "relaxed_in": "r²SCAN", "before_relaxation": {"source": "a calculated one from the Materials Project", "space_group": "P6_3/mmc", "cell": {"a": 4.976, "c": 8.091}, "sites": [["Hf", "4f", "1/3", "2/3", 0.0611], ["Fe", "2a", 0, 0, 0], ["Fe", "6h", 0.8322, 0.6644, 0.25]]}}, "values": {"formation_energy_eV_per_atom": -0.244, "energy_above_hull_meV_per_atom": 12, "cohesive_energy_eV_per_atom": 5.47, "band_gap_eV": 0.0, "states_at_fermi_level_per_eV_per_atom": 0.52, "unenhanced_sommerfeld_coefficient_mJ_per_K2_per_mol_of_atoms": 1.23, "density_g_per_cm3": 11.06, "volume_Å3_per_atom": 14.53, "magnetic_order": "ferrimagnetic", "kind_of_order_is_decided_in_this_method": true, "net_moment_μB_per_formula_unit": 3.68, "formation_energy_with_spin_orbit_eV_per_atom": -0.248, "band_gap_with_spin_orbit_eV": 0.0, "states_at_fermi_level_with_spin_orbit_per_eV_per_atom": 0.51, "dimensions_of_bonding": 3, "is_polar": false, "nearest_neighbours_Å": {"Fe–Fe": 2.48, "Hf–Fe": 2.9}, "neighbours": {"Hf": "12 Fe (3 at 2.90 and 9 at 2.92 Å) and 4 Hf (3 at 3.04 and 1 at 3.06 Å)", "Fe1": "6 Fe at 2.49 Å and 6 Hf at 2.92 Å [icosahedron]", "Fe2": "6 Fe (2 at 2.48, 2 at 2.49 and 2 at 2.51 Å) and 6 Hf (2 at 2.90 and 4 at 2.92 Å) [icosahedron]"}, "lowest_mixture_of_other_formulas": [{"formula": "HfFe3", "space_group": "P6_3/mmc", "share_of_atoms": 0.667, "formation_energy_eV_per_atom": -0.153, "structure_is_from": "Alexandria"}, {"formula": "HfFe", "space_group": "Pm-3m", "share_of_atoms": 0.333, "formation_energy_eV_per_atom": -0.13, "structure_is_by_analogy": true}], "energy_above_that_mixture_meV_per_atom": -98}, "measured": ["The measured magnetic order is ferromagnetic (quoted by Rawat et al., arXiv:1209.3177, 2012).", "A real order can be non-collinear, or repeat over a longer distance than any of the few arrangements that are calculated.", "Measured on HfFe2 (Fd-3m): net moment 1.12 μB/atom (at 4.2 K).", "Measured on HfFe2 (Fd-3m): saturation moment per atom 1.12 μB (4.2 K, saturation magnetization).", "Measured on HfFe2 (MgCu2 type, Fd-3m): saturation moment per atom 0.973 μB."], "notes_on_the_results": {"notes": ["The formation energy is relative to hcp Hf and ferromagnetic bcc Fe.", "The crystal lies 12 meV per atom above another structure of this formula, one from the Materials Project in space group Fd-3m. That structure has a formation energy of −0.256 eV per atom and 14.5 Å³ per atom, and is listed with 6 atoms in its primitive cell. On its own mesh of k-points, that structure's gap is zero in r²SCAN. The Materials Project or the COD lists a sample in that space group."]}, "run_times": {"relaxation_and_ground_state": ["r²SCAN single point, 2 runs (12 atoms, spin-polarised): 18 s (75 k-points) and 35 s (320 k-points, light settings) on 4 vCPUs.", "r²SCAN single point, 2 runs (spin-polarised, light settings): 3.2 min (12 atoms, 320 k-points) and 10 min (24 atoms, 160 k-points) on 16 vCPUs (AMD EPYC).", "r²SCAN relaxation, 3 runs (spin-polarised): from 16 s (12 atoms, 320 k-points, 6 steps) to 70 s (24 atoms, 128 k-points, 7 steps) on 16 vCPUs (AMD EPYC), summing to 2.2 min.", "r²SCAN single point, 6 runs: from 15 s (12 atoms, 320 k-points, light settings) to 1.8 min (24 atoms, 160 k-points, spin-polarised, light settings) on 4 vCPUs, summing to 3.8 min.", "r²SCAN single point, 5 runs (spin-polarised): from 20 s to 66 s (both of those: 24 atoms, 160 k-points, light settings) on 16 vCPUs, summing to 2.9 min.", "r²SCAN single point, with its SCF unconverged, 2 runs (spin-polarised, light settings): 8.7 min (12 atoms, 320 k-points) and 27 min (24 atoms, 160 k-points) on 4 vCPUs (Intel Xeon 6975P-C).", "r²SCAN single point with band energies, 2 runs (12 atoms, 600 k-points, bands at 125 k-points, spin-polarised): 71 to 76 s each on 4 vCPUs (Intel Xeon 6975P-C).", "r²SCAN single point with density of states (12 atoms, 144 k-points, 1,152-point k-mesh for the density of states, spin-polarised): 24 s on 4 vCPUs (AMD EPYC 9R45).", "r²SCAN+SOC single point with density of states (12 atoms, 144 k-points, 1,152-point k-mesh for the density of states): 2.4 min on 16 vCPUs (AMD EPYC).", "Together these used 8.5 vCPU-hours."]}}